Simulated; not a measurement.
{"formula": "Sn2TeSe3", "space_group": "Pm", "property": "Mössbauer parameters", "of": {"nucleus": "119Sn"}, "method": {"name": "r²SCAN+rVV10", "program": "dft", "known_error": "In our tests its isomer shifts missed 27 measured ones by 0.12 mm/s on average, and its splittings were typically a quarter off, and too large for tin(II)."}, "notes": ["The parameters are for atoms at rest. Velocities are for the γ ray of 23.87 keV. The splitting has the sign of eQVzz, for the excited level's tabulated quadrupole moment Q of −132 mb (Stone, IAEA, INDC(NDS)-0833, 2021). A site's number counts its element's sites in the structure's order.", "The isomer shift is against CaSnO₃ or SnO₂, from the density at the nucleus by a straight line that is fitted to the measured shifts of 27 sites. How well it ranks similar crystals hasn't been tested.", "Spin–orbit coupling is left out, which can move the gradients at and beside Sn and Te. In our tests it moved some heavy elements' by next to nothing, and Bi's in Bi₂Se₃ by over half."], "caution": "The crystal's structure or ground state is in some doubt; see the notes after the results.", "structure": {"cell": {"a": 6.366, "b": 3.909, "c": 6.744, "beta": 90.17}, "sites": [["Sn", "1a", 0, 0, 0], ["Sn", "1b", 0.0086, 0.5, 0.5063], ["Te", "1a", 0.7233, 0, 0.3393], ["Se", "1a", 0.2522, 0, 0.6741], ["Se", "1b", 0.2475, 0.5, 0.1677], ["Se", "1b", 0.7596, 0.5, 0.832]], "relaxed_in": "r²SCAN+rVV10", "starting_structure": "a calculated one from the Open Quantum Materials Database"}, "values": {"sites": {"Sn1": {"isomer_shift_mm_per_s": 1.47, "quadrupole_splitting_mm_per_s": 0.21, "Vzz_1e21_V_per_m2": -2.45, "asymmetry": 0.34, "Vzz_axis": "along its bonds to Se and Te"}, "Sn2": {"isomer_shift_mm_per_s": 1.47, "quadrupole_splitting_mm_per_s": -0.12, "Vzz_1e21_V_per_m2": 1.41, "asymmetry": 0.1, "Vzz_axis": "towards a neighbouring Se"}}, "mean_isomer_shift_mm_per_s": 1.47}, "ground_state": {"method": "r²SCAN+rVV10", "program": "dft", "energy_above_hull_meV_per_atom": 31, "magnetic_order": "none"}, "notes_on_the_results": {"notes": ["By Löwdin's projections, Sn1's valence shell holds 1.30 s and 2.12 p electrons, of which the p orbital along the axis of Vzz holds 0.73 electrons, and the two across it 0.69 each on average; Sn2's valence shell holds 1.30 s and 2.16 p electrons, of which the p orbital along the axis of Vzz holds 0.70 electrons, and the two across it 0.73 each on average. These counts move charge from anions to cations, so they compare only between sites with like neighbours, and to about 0.03 electron. In our tests an imbalance of under 0.2 electron followed the gradient poorly. In a few test crystals an s electron was worth about +3.6 mm/s of shift, and a p electron −0.4.", "The remaining notes are on the crystal's structure and ground state.", "In r²SCAN+rVV10, a gap as narrow as this crystal's is often half the real one, or less."]}, "run_times": {"this_property": ["r²SCAN+rVV10 single point with electric field gradients (6 atoms, 216 k-points): 29 s on 4 vCPUs (AMD EPYC).", "r²SCAN+rVV10 single point (6 atoms, 216 k-points): 29 s on 4 vCPUs (AMD EPYC).", "Together these used 3.9 vCPU-minutes."]}}